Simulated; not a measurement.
{"formula": "BiV5O10", "space_group": "P1", "property": "magnetic ground state among collinear orders", "method": {"name": "r²SCAN+U (U = 1 eV on V)", "program": "dft", "known_error": "On oxides and halides with a U in our tests, it told rightly whether a magnet has a net moment or is an antiferromagnet in 158 of 184, missed measured ordered moments by 0.3 μB on average, and gave an order to 10 of 11 that really have none. Its competing phases and elements may have used one too. Put on one zero, their energies agreed within 0.13 meV per atom in nine of ten, but about one magnetic run in fifty ended in another state."}, "notes": ["The moments are spins alone, and a site's is that within a sphere whose radius is about 0.4 of its atom's shortest bond.", "A label such as V1 counts that element's sites, in the structure's order.", "The values with spin–orbit coupling rest on a further run, with no atom moved and the spins started along c. All the others leave it out.", "In our tests on oxides, the gap in r²SCAN with a U missed measured ones by 0.5 eV on average, and was about as often too wide as too narrow."], "caution": "Some of these results are doubtful; see the notes after them.", "values": {"magnetic_order": "ferromagnetic", "kind_of_order_is_decided_in_this_method": true, "net_moment_μB_per_formula_unit": 7.0, "magnetisation_T": 0.45, "site_moments_μB": {"V1": 0.88, "V2": 0.91, "V3": 0.93, "V4": 1.4, "V5": 1.34, "V6": 1.36, "V7": 1.36, "V8": 0.93, "V9": 0.94, "V10": 0.95, "V11": 0.9, "V12": 0.95, "V13": 1.39, "V14": 1.35, "V15": 0.96, "V16": 0.91, "V17": 1.01, "V18": 0.91, "V19": 1.31, "V20": 1.37, "O1": -0.04, "O3": -0.07, "O5": -0.05, "O7": -0.05, "O8": -0.05, "O11": -0.06, "O13": -0.09, "O14": -0.06, "O16": -0.08, "O19": -0.09, "O21": -0.05, "O22": -0.05, "O24": -0.08, "O27": -0.04, "O28": -0.05, "O29": -0.08, "O30": -0.07, "O32": -0.08, "O35": -0.1, "O37": -0.08, "O38": -0.11, "O39": -0.04, "O40": -0.05}, "with_spin_orbit": {"sizes_of_spin_moments_μB": {"V": {"from": 0.88, "to": 1.39}}, "net_spin_moment_μB_per_formula_unit": 6.99}, "without_it_on_the_same_k_points": {"sizes_of_spin_moments_μB": {"V": {"from": 0.88, "to": 1.4}}, "net_spin_moment_μB_per_formula_unit": 7.0}, "list_of_orders": [{"order": "parallel spins", "energy_meV_per_magnetic_atom": 0}, {"order": "spins opposed in none of the V11–V15 pairs at 2.93 Å, none of the V18–V2 pairs at 2.96 Å, none of the V6–V7 pairs at 2.98 Å, none of the V1–V17 pairs at 2.98 Å, none of the V12–V8 pairs at 2.98 Å, all of the V2–V3 pairs at 2.98 Å, none of the V15–V4 pairs at 3.44 Å, all of the V3–V5 pairs at 3.45 Å and none of the V17–V2 pairs at 3.45 Å", "energy_meV_per_magnetic_atom": 4.2}, {"order": "spins opposed in none of the V11–V15 pairs at 2.93 Å, none of the V18–V2 pairs at 2.96 Å, none of the V6–V7 pairs at 2.98 Å, all of the V1–V17 pairs at 2.98 Å, none of the V12–V8 pairs at 2.98 Å, none of the V2–V3 pairs at 2.98 Å, none of the V15–V4 pairs at 3.44 Å, none of the V3–V5 pairs at 3.45 Å and none of the V17–V2 pairs at 3.45 Å", "energy_meV_per_magnetic_atom": 5.4}, {"order": "spins opposed in all of the V11–V15 pairs at 2.93 Å, none of the V18–V2 pairs at 2.96 Å, all of the V6–V7 pairs at 2.98 Å, none of the V1–V17 pairs at 2.98 Å, none of the V12–V8 pairs at 2.98 Å, all of the V2–V3 pairs at 2.98 Å, none of the V15–V4 pairs at 3.44 Å, none of the V3–V5 pairs at 3.45 Å and none of the V17–V2 pairs at 3.45 Å", "energy_meV_per_magnetic_atom": 17.7}]}, "structure": {"cell": {"a": 9.852, "b": 9.835, "c": 10.271, "alpha": 118.68, "beta": 118.71, "gamma": 89.98}, "sites": [["Bi", "1a", 0, 0, 0], ["Bi", "1a", 0.1965, 0.202, 0.4147], ["Bi", "1a", 0.4178, 0.4291, 0.8575], ["Bi", "1a", 0.6216, 0.6424, 0.2739], ["V", "1a", 0.0409, 0.5759, 0.4357], ["V", "1a", 0.0493, 0.2483, 0.8344], ["V", "1a", 0.1652, 0.9928, 0.6426], ["V", "1a", 0.1813, 0.6639, 0.0384], ["V", "1a", 0.2412, 0.7699, 0.8326], ["V", "1a", 0.2537, 0.4449, 0.232], ["V", "1a", 0.3668, 0.1885, 0.0388], ["V", "1a", 0.3793, 0.8594, 0.4389], ["V", "1a", 0.4364, 0.9745, 0.2319], ["V", "1a", 0.4555, 0.6438, 0.6358], ["V", "1a", 0.5726, 0.3908, 0.4435], ["V", "1a", 0.5768, 0.0587, 0.8342], ["V", "1a", 0.6379, 0.1684, 0.6356], ["V", "1a", 0.6557, 0.8481, 0.0386], ["V", "1a", 0.7673, 0.5848, 0.8325], ["V", "1a", 0.7794, 0.2563, 0.2303], ["V", "1a", 0.8414, 0.3777, 0.0407], ["V", "1a", 0.8538, 0.051, 0.4417], ["V", "1a", 0.9648, 0.7868, 0.234], ["V", "1a", 0.9801, 0.4646, 0.6348], ["O", "1a", 0.0172, 0.6552, 0.6324], ["O", "1a", 0.0126, 0.3648, 0.4277], ["O", "1a", 0.0493, 0.7577, 0.4371], ["O", "1a", 0.0563, 0.0245, 0.4328], ["O", "1a", 0.0628, 0.45, 0.2346], ["O", "1a", 0.157, 0.2035, 0.0281], ["O", "1a", 0.1552, 0.7814, 0.2364], ["O", "1a", 0.1763, 0.4679, 0.0334], ["O", "1a", 0.2046, 0.8693, 0.0367], ["O", "1a", 0.2179, 0.5687, 0.8405], ["O", "1a", 0.2509, 0.9623, 0.8332], ["O", "1a", 0.2585, 0.2249, 0.8376], ["O", "1a", 0.2709, 0.6458, 0.6289], ["O", "1a", 0.3467, 0.9851, 0.6333], ["O", "1a", 0.3635, 0.4107, 0.4318], ["O", "1a", 0.3725, 0.6784, 0.4376], ["O", "1a", 0.3999, 0.06, 0.4285], ["O", "1a", 0.4231, 0.7741, 0.2456], ["O", "1a", 0.4497, 0.1598, 0.2435], ["O", "1a", 0.4618, 0.4232, 0.2403], ["O", "1a", 0.4644, 0.8503, 0.0386], ["O", "1a", 0.5582, 0.1824, 0.0387], ["O", "1a", 0.5622, 0.6138, 0.8388], ["O", "1a", 0.5693, 0.8763, 0.8344], ["O", "1a", 0.6017, 0.9767, 0.6368], ["O", "1a", 0.6071, 0.2664, 0.843], ["O", "1a", 0.6407, 0.3625, 0.6355], ["O", "1a", 0.649, 0.6149, 0.6366], ["O", "1a", 0.6698, 0.0537, 0.4337], ["O", "1a", 0.7476, 0.3782, 0.4306], ["O", "1a", 0.7658, 0.8161, 0.2442], ["O", "1a", 0.7773, 0.0796, 0.2402], ["O", "1a", 0.8089, 0.4641, 0.2401], ["O", "1a", 0.8112, 0.167, 0.0319], ["O", "1a", 0.8421, 0.555, 0.0329], ["O", "1a", 0.8556, 0.8183, 0.0341], ["O", "1a", 0.871, 0.2545, 0.8386], ["O", "1a", 0.9478, 0.5787, 0.8364], ["O", "1a", 0.9772, 0.2728, 0.6379], ["O", "1a", 0.9719, 0.0185, 0.6331]], "relaxed_in": "r²SCAN+U (U = 1 eV on V)", "starting_structure": "a calculated one from the Materials Project"}, "ground_state": {"method": "r²SCAN+U", "program": "dft", "energy_above_hull_meV_per_atom": 9}, "notes_on_the_results": {"notes": ["By their coarse meshes of k-points, the list's energies can be several meV off.", "This is the lowest state found from 47 collinear starts. The list's distances and energies, per V, are from rougher runs with fewer k-points, on the structure relaxed from parallel spins. With the two compared states relaxed and with the full k-points, the best other state lies 3.5 meV per V higher. The list leaves out further states, from +5.6 up.", "The electrons with a U may settle in several states, and this is the lowest that a search found in this cell.", "The ground state's band edges weren't searched for again with spin–orbit coupling, so its gap with that may be too wide."]}}